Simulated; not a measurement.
{"formula": "Ta2MnFe3", "space_group": "P6_3/mmc", "property": "plasma frequency and Fermi velocity", "method": {"name": "r²SCAN", "program": "The DFT code and BoltzTraP2 26.3.1", "known_error": "In our tests on 28 metals, its plasma frequencies missed the measured ones by 13% in the median and were mostly too high, most of all in the magnets Fe and FeSn, at 1.7 and 2.6 times the measured."}, "notes": ["BoltzTraP2 interpolated the bands from 280 irreducible k-points. The sums over the Fermi surface are at 300 K, without spin–orbit coupling. The plasma frequency is Drude's, unscreened. All electrons are taken to have one mean free path λ, which isn't calculated. Correlations that make electrons heavier are left out.", "These are the figures of the magnetic order that is given, and can change much with that order.", "The remaining notes are on the crystal's structure and ground state.", "r²SCAN puts the magnetic metals Cr, Fe and Co too low in energy beside many of their compounds, so one that has been made can seem unstable, most of all where that element is among its competing phases.", "r²SCAN can give a metal moments that are too large, or that the real one lacks, and can choose the wrong order."], "caution": "The crystal's structure or ground state is in some doubt; see the notes after the results.", "values": {"plasma_frequency_eV": 2.25, "rms_fermi_velocity_1e5_m_per_s": 1.86, "resistivity_times_mean_free_path_1e-16_ohm_m2": 20.2, "lowest_plasma_frequency_eV": 1.63, "highest_plasma_frequency_eV": 2.5, "resistivity_times_mean_free_path_along_best_axis_1e-16_ohm_m2": 16.9, "resistivity_times_mean_free_path_along_worst_axis_1e-16_ohm_m2": 32.8, "spin_polarisation_of_current_percent": 2}, "structure": {"cell": {"a": 4.84, "c": 7.99}, "sites": [["Ta", "4f", "1/3", "2/3", 0.0609], ["Mn", "2a", 0, 0, 0], ["Fe", "6h", 0.83, 0.66, 0.25]], "relaxed_in": "r²SCAN", "starting_structure": "a calculated one from the Alexandria database"}, "ground_state": {"method": "r²SCAN", "program": "dft", "energy_above_hull_meV_per_atom": 26, "magnetic_order": "ferrimagnetic"}, "notes_on_the_results": {"notes": ["The plasma frequency is 2.50 eV in the ab plane and 1.63 along c, with a root mean square of 2.25.", "The resistivity times λ is 16.9 × 10⁻¹⁶ Ω m² in the ab plane and 32.8 along c, with a harmonic mean of 20.2.", "The mean plasma frequency is 1.61 eV for the majority spin and 1.57 eV for the minority spin, which add in squares. In these sums the two spins have 0.35 and 0.40 states per eV and atom, with root-mean-square velocities of 1.95 and 1.78 × 10⁵ m/s. With one relaxation time, the current's spin polarisation is 2%, in favour of the majority spin.", "The remaining notes are on the crystal's structure and ground state.", "A non-collinear magnetic order, of which none was calculated, is likely to be lower.", "In its magnetic order, a distortion shifts atoms by up to 0.04 Å, which is averaged out in the structure that is given."]}, "run_times": {"this_property": ["r²SCAN single point with band energies, 5 runs (12 atoms, 700 k-points, spin-polarised): from 41 s (bands at 56 k-points) to 3.0 min (bands at 320 k-points) on 16 vCPUs (Intel Xeon), summing to 7.5 min.", "BoltzTraP2, band interpolation and Boltzmann transport, 3 runs (12 atoms, 16 bands): from 6 s (56 irreducible k-points) to 7 s (280 irreducible k-points) on 4 vCPUs (AMD EPYC), summing to 20 s.", "Together these used 2.0 vCPU-hours."]}}